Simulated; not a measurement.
{"formula": "ScVO4", "space_group": "I4_1/a", "property": "point defect", "of": {"defect": "V vacancy"}, "method": {"name": "r²SCAN supercell at one k-point, searched from several starting structures in PBEsol, corrected for its size, and set against HSE06's band edges", "program": "VASP 6.6.1, with our DFT code for the band edges and the permittivity, and pydefect 0.10.1 for the correction", "known_error": "This sort of defect wasn't checked systematically, but donors' levels deeper than 0.1 eV were 0.4 eV from measured ones on average, and anion vacancies' 0.6 eV; formation energies were 0.5 eV off for Schottky and Frenkel pairs, nearly all in halides, and a like calculation of neutral oxygen vacancies was 0.8 eV off."}, "notes": ["Charges from +3 to −5 were calculated, in a supercell of 96 atoms whose images lie 9.7 Å apart. There, at one mean-value k-point, away from Γ, VASP relaxed 62 defect structures with PBEsol, and then, with r²SCAN, the best at each charge that the defect held. A relaxation stops, often at its first step in the second functional, once it is predicted to gain under 4 meV more in the first or 8 meV in the second, and that gain is counted. One that runs out of steps may have up to 50 meV left. The size correction (after Kumagai and Oba) uses a static permittivity of 16 to 25 by axis.", "Each charge's spin was chosen at a k-point that splits degenerate levels, and in PBEsol unless another came close there, so a higher one may be the true one. Only the nearest neighbours are listed, so longer bonds may be left out.", "The remaining notes are on the crystal's structure and ground state.", "In our tests on thirteen oxides of pentavalent V, the gap in r²SCAN was from 13% narrower than the measured one to 30% wider, and more often wider."], "caution": "Some of these results are doubtful; see the notes after them.", "structure": {"origin_choice": 2, "cell": {"a": 4.851, "c": 10.621}, "sites": [["Sc", "4a", 0, 0.25, 0.125], ["V", "4b", 0, 0.25, 0.625], ["O", "16f", 0.1617, 0.0111, 0.2928]], "relaxed_in": "r²SCAN", "starting_structure": "a calculated one from the Open Quantum Materials Database"}, "values": {"stable_charges": null, "transition_levels": null, "formation_energy_with_fermi_level_at_valence_band_top_eV": null, "formation_energy_with_fermi_level_in_mid_gap_eV": null}, "ground_state": {"method": "r²SCAN", "program": "our DFT code", "energy_above_hull_meV_per_atom": 24, "magnetic_order": "none"}, "notes_on_the_results": {"notes": ["The band edges are HSE06's, by our DFT code, 4.0 eV apart. Aligned by the mean electrostatic potential, HSE06's valence-band top lies 0.66 eV below r²SCAN's, and its conduction-band bottom 0.58 eV above r²SCAN's, whose gap is 2.74 eV with the supercell's settings. Unless it is said below, a deep level stays put while those edges move, so its depth changes by that edge's shift.", "The defect's levels aren't settled, since at a charge of 0 a run didn't finish or didn't settle.", "The study goes on without counting those runs of the defect, so none of the numbers below is settled. That leaves no calculated state at a charge of 0, though one there may be stable. It may lie far lower, so any formation energy below may be far too high, and any charge beyond those that were calculated is a guess. As the Fermi level rises through the gap, the defect's charge goes from +3 to +2, then +1, then −1, then −2, then −5. (+3/+2) lies 0.29 eV above the valence-band top and 3.69 eV below the conduction-band bottom. (+2/+1) lies 1.62 eV above the valence-band top and 2.36 eV below the conduction-band bottom. (+1/−1) isn't settled: at a charge of 0, a state that holds its electron may be missing. Whatever that state's energy, the charges +1 and −1 cross 1.99 eV above the valence-band top and 1.99 eV below the conduction-band bottom, so the donor level is at least that deep. The charge of −1 may not be stable at all, since the state at a charge of 0 may lie lower. (−1/−2) lies 2.25 eV above the valence-band top and 1.73 eV below the conduction-band bottom. (−2/−5) lies 2.36 eV above the valence-band top and 1.62 eV below the conduction-band bottom. It takes more than one electron at once (negative U), and there the charge −3 lies 0.05 eV higher and −4 lies 0.85 eV higher.", "At a charge of −5, its 4 nearest O (at first 1.73 Å away) move about 0.35 Å outwards. At a charge of −2, with one unpaired electron and 90% of the atoms' spin on two O, one O atom nearby moves 1.2 Å, and then has 1 O at 1.32 Å. At a charge of −1, one O atom nearby moves 2.0 Å, into the empty site, and then has 2 O at 1.44 Å. At a charge of +1, with two unpaired electrons and 66% of the atoms' spin on two O, one O atom nearby moves 1.5 Å, into the empty site, and then has 1 O at 1.28 Å, while one other O atom moves 1.2 Å, and 4 atoms have between them formed 2 O–O bonds of 1.28 to 1.37 Å. At a charge of +2, with three unpaired electrons and 89% of the atoms' spin on four O, one O atom nearby moves 1.3 Å towards the site, and then has 1 O at 1.23 Å, while one other O atom moves 1.2 Å, and 4 atoms have between them formed 2 O–O bonds of 1.23 to 1.32 Å.", "Formation energy, not settled: 6.27 eV with the Fermi level in mid-gap (2.38 eV at the valence-band top and −2.31 eV at the conduction-band bottom), under the conditions of growth that favour the defect most, with a chemical potential, counted from the element at 0 K, of −6.29 eV for V, in equilibrium with O₂ gas at 1000 K and 1 bar and solid Sc₂O₃ from the Materials Project. Under the conditions that favour it least, it costs 2.85 eV more. Where the energy is below zero, the defect would form until it had moved the Fermi level.", "At a charge of −2 the defect can capture a hole from the valence-band top, which frees 2.25 eV. Its luminescence isn't settled, since its levels aren't, so these numbers are only for information. The atoms then rearrange, by 10.4 amu^½ Å in mass-weighted distance, and give 1.91 eV to phonons, so the emission peaks at 0.34 eV. Of that relaxation, 0.18 eV is the correction for the cell's size, mostly for the ions' polarisation beyond it. The motion and its forces are only those within the cell. An atom moves by 1.5 Å or more, so that distance is too long if a like site lies nearer. By the forces that set off that motion, the phonons' mean energy is 16 meV, and so the Huang–Rhys factor is 122. That makes the band 0.41 eV wide at half its height in the cold, and 0.75 eV at 300 K. The two states' parabolas cross 0.02 eV up, which is the classical barrier to capture without light. Any error in HSE06's gap passes into these energies.", "At a charge of −3 or above, the vacancy's holes can bond the anions around it in many ways. So further starting structures brought those anions together, or moved one towards the empty site. The most promising new structures, if any, were also relaxed in r²SCAN, and count where it finds them clearly lower. A still lower one isn't ruled out. That near the valence-band top, and at so high a charge, (+3/+2) may not lie in the gap at all, given the error of the correction for the cell's size. At a charge of −5 the correction for the cell's size is 2.2 eV. It takes the charge as a point, and hasn't been tested here at so high a charge, so what rests on that state is less sure than usual.", "The remaining notes are on the crystal's structure and ground state.", "The crystal lies 24 meV per atom above another structure of this formula, a measured one (COD 4501809) in space group I4_1/amd."]}, "run_times": {"this_property": ["Our DFT code, r²SCAN single point (12 atoms, 75 k-points): 4 s on 4 vCPUs (AMD EPYC).", "Our DFT code, HSE06 single point with band energies (12 atoms, 75 k-points, bands at 1 k-point): 24 s on 16 vCPUs (AMD EPYC).", "Our DFT code, r²SCAN single point with band energies (12 atoms, 147 k-points, bands at 4 k-points): 6 s on 4 vCPUs (AMD EPYC).", "Our DFT code, r²SCAN DFPT Γ-point phonons, permittivity and Born charges with their ground state (12 atoms, 128 k-points, further k-points of its own for the field's response): 15 s on 16 vCPUs (AMD EPYC).", "pydefect, finite-size charge corrections, 73 runs: 2 to 4 s each on 4 vCPUs, summing to 3.2 min.", "Its runs, timed or not, include those on the perfect crystal, and any on an element, but not those behind its hull of competing phases."]}}